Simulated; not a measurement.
{"material": "amorphous SiO₂", "defect": "Si in place of O", "method": "These results are calculated by density functional theory, in the hybrid HSE06 unless a key names another functional. The film is modelled by 6 periodic cells, with no surface, which were chosen from 12 for a low energy, a wide gap and few dangling bonds. First the learned potential PET-MAD-S 1.6 quenched them from the melt at about 80 K/ps, with springs to keep hot anions from pairing. r²SCAN then aged each by keeping whichever of over 100 local disturbances lowered it, and r²SCAN+rVV10 relaxed it to zero stress. Plain r²SCAN then relaxed its atoms once more. Each site is a random O atom of a cell. The film only relaxes about the defect, and isn't melted or annealed with it, so an impurity that was there during growth may be bonded otherwise. Our plane-wave PAW DFT code relaxed each charge at fixed volume and spin, first in r²SCAN (500 eV) from distorted starts and from the neighbouring charges' structures, and then in HSE06 (450 eV) from the best of those, at the k-point (¼, ¼, ¼), with Γ too for the band edges. Spin–orbit coupling and zero-point motion are left out. Charged cells have Kumagai and Oba's correction, and vertical levels that of Gake et al., both in our own code, with the film's dielectric constants from perturbation theory in r²SCAN, at Γ in one to three of its cells.", "known_error": "In our tests, mostly on vacancies, H and main-group guests in oxides and nitrides, a site's thermodynamic level in HSE06 moved by 0.05 eV in VASP at the same structures (root mean square), by 0.2 in a cell four times as large, and by 0.2 with 60% more starts, which moved a mean of six sites by 0.1. Most hardly moved, and a few by 1 eV or more. Those starts moved HSE06's vertical levels by 0.4 eV, and formation energies in both HSE06 and r²SCAN by 0.2, apart from two sites in Si₃N₄. Where we compared them, HSE06's gaps of such cells lay from about 1.5 eV under measured ones (SiO₂ and AlN) to about 1 over (Nb₂O₅), so whether a level near an edge is in a real film's gap isn't settled.", "check_against_measurements": "In HSE06, eleven vertical levels in amorphous oxides were 0.9 eV from measured absorption, photoemission and detrapping energies (root mean square), which misses our bar of 0.6, though an absorption also has the attraction that these leave out. The error in a change was 1.2 eV, against 2.1 for predicting none. HSE06's thermodynamic levels in two silicate glasses failed against redox potentials in melts: under 80% of pairs were in order, and changes were worse than predicting none. A melt compensates each charge and these cells don't, and the errors follow the defect's charge, by about 1 eV for each unit.", "warnings": ["Some of these results are doubtful; see the notes after them."], "definitions": "A level is the Fermi level at which two relaxed charges are equal in energy, whatever barrier lies between them. A vertical level keeps the atoms of its first charge, and has no attraction between electron and hole. Each method's edges are its own highest filled and lowest empty levels of the same cell with nothing added. They can be tail states, and they and the film's own traps can lie on the miscoordinated atoms that a fast quench leaves. U is the level at which a charge gains an electron less that at which it loses one. It is given only at sites where every carrier is on or beside the defect, so its mean needn't be the difference of the mean levels. A carrier counts as spread if under about half of it lies in a sphere of 15 atoms' volume. So small a cell can't hold a shallow, hydrogen-like state. A state with no unpaired electron is spin-restricted. Each method has its own state of each charge, which is the lowest that it found, except that one with a spread carrier has to be 0.7 eV lower to count, and one with a carrier trapped elsewhere 0.5 eV. Charges that weren't tried can be lower, as the film itself can trap further carriers. A bond is any contact within 0.45 Å of the covalent radii's sum that no third atom bridges at over 80°. Formation energies have the Fermi level at the method's own valence edge, and exchange atoms with Si and O₂ molecules. They leave out what the glass itself gained, where undoing the defect shows a gain. An atom's spin or share is that in its Voronoi cell.", "charges_tried": ["+2", "+1", "0", "−1", "−2"], "site": "5 of 6", "place_angstrom": [1.22, 1.02, 10.57], "bonds_of_the_O_that_was_there_in_r2scan": "Si at 1.61, Si at 1.63 Å", "the_host_cells_atoms_by_number_of_bonds_in_r2scan": {"O": {"2": 72}, "Si": {"4": 36}}, "structure_before_relaxing_made_from_the_r2scan_host": {"lattice_angstrom": [[11.877, -0.06, -0.297], [-0.068, 11.385, -0.465], [-0.317, -0.476, 11.243]], "positions_angstrom": {"O1": [5.76, 6.25, 10.24], "O2": [6.48, -0.36, 7.38], "O3": [9.84, 4.15, 0.96], "O4": [4.8, 6.81, 7.69], "O5": [5.25, 3.54, -0.12], "O6": [11.4, 9.49, 7.95], "O7": [0.94, 4.47, 8.99], "O8": [3.06, 2.71, 9.34], "O9": [4.76, 6.53, 3.7], "O10": [6.75, 5.13, 1.15], "O11": [8.39, 1.08, 6.36], "O12": [3.46, 5.29, 9.33], "O13": [11.2, 0.19, 5.59], "O14": [4.84, 10.05, 8.8], "O15": [8.43, 9.53, -0.23], "O16": [0.31, 7.93, 6.27], "O17": [10.52, 5.15, 7.31], "O18": [1.69, 4.62, 3.09], "O19": [1.73, 10.85, 5.32], "O20": [11.64, 9.66, 3.37], "O21": [7.74, 4.56, 10.16], "O22": [7.79, 10.16, 4.8], "O23": [3.38, 1.71, 6.04], "O24": [1.14, 8.69, 1.66], "O25": [3.09, -0.08, 7.99], "O26": [7.16, 10.96, 9.42], "O27": [11.54, 10.78, 1.01], "O28": [11.13, 3.67, 3.34], "O29": [5.88, 9.14, 3.41], "O30": [1.48, 3.14, 5.09], "O31": [8.21, 7.13, 0.59], "O32": [2.55, 6.49, 1.58], "O33": [5.38, 1.32, 9.15], "O34": [4.0, 4.14, 4.92], "O35": [0.9, 0.68, 3.74], "O36": [10.39, 8.42, 1.27], "O37": [9.08, 2.22, 2.79], "O38": [0.43, 2.06, 1.6], "O39": [10.5, 5.2, 9.89], "O40": [5.85, 4.47, 8.34], "O41": [8.43, 3.48, 5.41], "O42": [0.14, 6.98, 8.76], "O43": [8.76, 6.06, 5.4], "O44": [2.18, 11.55, 1.0], "O45": [9.72, 10.61, 9.69], "O46": [0.37, 5.49, 5.24], "O47": [2.37, 10.06, 9.78], "O48": [11.27, 2.87, 10.47], "O49": [2.61, 6.65, 6.09], "O50": [4.87, 4.12, 2.52], "O51": [2.78, 4.05, 7.15], "O52": [8.74, 4.79, 3.16], "O53": [9.83, 7.63, 7.18], "O54": [2.08, 3.88, 0.6], "O55": [8.58, 0.67, 0.89], "O56": [3.46, 8.61, 2.96], "O57": [8.94, 10.24, 7.17], "O58": [8.21, 9.15, 2.38], "O59": [2.93, 8.65, 7.65], "O60": [7.23, 0.16, 3.11], "O61": [4.5, 8.36, 5.51], "O62": [6.49, 4.88, 4.53], "O63": [12.04, 5.45, 0.88], "O64": [10.86, 0.6, 8.24], "O65": [10.53, 2.55, 6.63], "O66": [8.22, 3.13, 7.99], "O67": [8.02, 5.79, 7.86], "O68": [1.38, 7.4, 3.87], "O69": [1.12, 1.52, 7.31], "O70": [4.06, 1.26, -0.15], "O71": [6.72, 2.42, 1.75], "Si72": [2.38, 0.64, 6.76], "Si73": [1.17, 6.89, 5.38], "Si74": [8.08, 4.83, 4.62], "Si75": [5.0, 4.93, 3.92], "Si76": [8.91, 2.57, 6.63], "Si77": [0.38, 11.02, 4.43], "Si78": [1.68, 5.13, 1.58], "Si79": [2.34, -0.01, 11.17], "Si80": [4.96, 5.73, 8.9], "Si81": [11.41, 1.22, 6.86], "Si82": [0.97, 2.71, 0.21], "Si83": [2.16, 7.78, 2.51], "Si84": [0.64, 4.23, 4.26], "Si85": [2.52, 4.12, 8.73], "Si86": [3.27, 9.99, 8.44], "Si87": [7.87, 1.35, 2.16], "Si88": [11.62, 9.34, 1.76], "Si89": [11.41, 7.98, 7.39], "Si90": [5.91, 3.77, 1.33], "Si91": [10.19, 10.55, 8.15], "Si92": [8.62, 11.03, -0.79], "Si93": [7.47, 4.44, 8.57], "Si94": [5.99, -0.18, 8.91], "Si95": [4.7, 8.15, 3.91], "Si96": [9.28, 6.15, 6.92], "Si97": [3.75, 7.59, 6.74], "Si98": [-0.37, 5.43, 8.9], "Si99": [9.73, 3.69, 2.53], "Si100": [0.83, 0.6, 2.14], "Si101": [4.27, 1.99, 10.14], "Si102": [7.25, 6.03, -0.09], "Si103": [7.87, 10.96, 6.2], "Si104": [8.8, 8.56, 1.0], "Si105": [10.65, 4.21, 11.17], "Si106": [7.23, 10.04, 3.3], "Si107": [2.95, 3.27, 5.77], "Si108": [1.22, 1.02, 10.57]}}, "gap_in_hse06_ev": 7.45, "gap_in_r2scan_ev": 6.3, "levels": [{"charges": "+2/+1", "above_valence_edge_in_hse06_ev": 3.28, "below_conduction_edge_in_hse06_ev": 4.17, "above_valence_edge_in_r2scan_ev": 2.37}, {"charges": "+1/0", "above_valence_edge_in_hse06_ev": 3.99, "below_conduction_edge_in_hse06_ev": 3.46, "above_valence_edge_in_r2scan_ev": 3.22}, {"charges": "0/−1", "above_valence_edge_in_hse06_ev": 5.68, "below_conduction_edge_in_hse06_ev": 1.77, "above_valence_edge_in_r2scan_ev": 4.67}, {"charges": "−1/−2", "above_valence_edge_in_hse06_ev": 7.24, "below_conduction_edge_in_hse06_ev": 0.21, "above_valence_edge_in_r2scan_ev": 6.37}], "vertical_levels": [{"from_charge": "+2", "to_charge": "+1", "above_valence_edge_in_hse06_ev": 5.18, "below_conduction_edge_in_hse06_ev": 2.27}, {"from_charge": "+1", "to_charge": "+2", "above_valence_edge_in_hse06_ev": 1.04, "below_conduction_edge_in_hse06_ev": 6.41}, {"from_charge": "+1", "to_charge": "0", "above_valence_edge_in_hse06_ev": 5.35, "below_conduction_edge_in_hse06_ev": 2.1}, {"from_charge": "0", "to_charge": "+1", "above_valence_edge_in_hse06_ev": 2.63, "below_conduction_edge_in_hse06_ev": 4.82}, {"from_charge": "0", "to_charge": "−1", "above_valence_edge_in_hse06_ev": 7.62, "below_conduction_edge_in_hse06_ev": -0.17, "notes_on_hse06": ["Here it lies within the conduction band."]}, {"from_charge": "−1", "to_charge": "0", "above_valence_edge_in_hse06_ev": 4.56, "below_conduction_edge_in_hse06_ev": 2.89}, {"from_charge": "−1", "to_charge": "−2", "above_valence_edge_in_hse06_ev": 8.55, "below_conduction_edge_in_hse06_ev": -1.1, "notes_on_hse06": ["Here it lies within the conduction band."]}, {"from_charge": "−2", "to_charge": "−1", "above_valence_edge_in_hse06_ev": 5.47, "below_conduction_edge_in_hse06_ev": 1.98}], "u_by_charge_in_hse06_ev": {"+1": 0.71, "0": 1.69, "−1": 1.56}, "states_in_hse06": [{"charge": "+2", "unpaired_electrons": 0, "carriers": "on or beside the defect", "lowest_of_the_charges_tried_at_fermi_levels": "below 3.28 eV", "formation_energy_in_r2scan_ev": 3.29, "correction_included_in_hse06_ev": 1.8, "bonds_of_the_added_Si": "O at 1.79, O at 1.80, Si at 2.30, Si at 2.37 Å", "new_bonds_between_anions": ["O8–Si108 at 1.81 Å", "O69–Si108 at 1.79 Å"], "other_minima": [{"uncorrected_energy_over_this_in_hse06_ev": 0.52, "unpaired_electrons": 0, "carriers": "some spread over the cell"}], "unpaired_electrons_tried_in_either_method": [0, 2], "starts": {"HSE06": 2, "r²SCAN": 10}, "largest_force_ev_per_angstrom": 0.021, "relaxed_positions_of_atoms_that_moved_over_0.15_angstrom": {"O2": [6.66, -0.07, 7.37], "O3": [9.66, 4.33, 1.06], "O4": [4.72, 6.59, 7.66], "O5": [5.03, 3.56, -0.08], "O8": [2.84, 2.51, 9.37], "O9": [4.9, 6.45, 3.52], "O11": [8.7, 1.16, 6.34], "O12": [3.51, 5.1, 9.44], "O13": [11.42, 0.49, 5.46], "O14": [5.06, 9.99, 8.55], "O17": [10.48, 5.21, 7.44], "O18": [1.63, 4.47, 3.05], "O19": [1.8, 11.04, 5.12], "O20": [11.66, 9.82, 3.34], "O22": [7.77, 10.32, 4.75], "O25": [3.19, -0.2, 7.88], "O27": [11.4, 10.69, 0.9], "O35": [0.92, 0.77, 3.4], "O37": [8.89, 2.34, 2.8], "O38": [0.28, 1.89, 1.06], "O39": [10.5, 5.52, 10.03], "O41": [8.6, 3.62, 5.53], "O43": [8.71, 6.2, 5.52], "O44": [1.97, 11.4, 0.58], "O47": [2.7, 9.77, 9.66], "O48": [10.88, 3.12, 10.43], "O50": [4.97, 3.95, 2.62], "O52": [8.74, 4.92, 3.3], "O53": [9.85, 7.68, 7.33], "O54": [1.83, 3.97, 0.47], "O57": [9.04, 10.29, 7.06], "O59": [3.05, 8.56, 7.44], "O61": [4.63, 8.11, 5.44], "O62": [6.49, 4.82, 4.7], "O63": [11.88, 5.51, 1.03], "O64": [11.02, 0.55, 8.24], "O65": [10.69, 2.66, 6.82], "O69": [1.24, 1.38, 7.65], "O71": [6.69, 2.33, 1.46], "Si72": [2.54, 0.6, 6.68], "Si74": [8.09, 4.92, 4.75], "Si76": [9.04, 2.68, 6.72], "Si77": [0.45, 11.23, 4.2], "Si79": [2.4, -0.25, 10.87], "Si82": [0.68, 2.94, -0.11], "Si86": [3.51, 9.83, 8.26], "Si95": [4.77, 8.05, 3.81], "Si97": [3.79, 7.4, 6.61], "Si98": [-0.41, 5.54, 9.01], "Si99": [9.62, 3.77, 2.59], "Si100": [0.7, 0.53, 1.8], "Si103": [7.99, 11.09, 6.13], "Si105": [10.44, 4.45, 11.27], "Si108": [1.45, 1.36, 9.43]}}, {"charge": "+1", "unpaired_electrons": 1, "carriers": "on or beside the defect", "lowest_of_the_charges_tried_at_fermi_levels": "above 3.28 eV and below 3.99 eV", "formation_energy_in_r2scan_ev": 5.67, "correction_included_in_hse06_ev": 0.48, "bonds_of_the_added_Si": "O at 1.86, Si at 2.23, Si at 2.29 Å", "new_bonds_between_anions": ["O8–Si108 at 1.86 Å"], "atoms_with_most_spin": [{"atom": "Si108", "spin": 0.59}], "unpaired_electrons_tried_in_either_method": [1, 3], "starts": {"HSE06": 1, "r²SCAN": 13}, "largest_force_ev_per_angstrom": 0.02, "relaxed_positions_of_atoms_that_moved_over_0.15_angstrom": {"O2": [6.58, -0.2, 7.3], "O3": [9.71, 4.42, 1.1], "O4": [4.75, 6.6, 7.66], "O8": [2.87, 2.47, 9.47], "O11": [8.56, 1.09, 6.31], "O12": [3.52, 5.05, 9.4], "O13": [11.24, 0.29, 5.44], "O14": [4.99, 10.02, 8.58], "O35": [0.98, 0.64, 3.59], "O38": [0.5, 2.0, 1.45], "O39": [10.54, 5.4, 10.01], "O40": [5.9, 4.33, 8.37], "O44": [2.19, 11.44, 0.85], "O47": [2.71, 9.81, 9.79], "O48": [11.06, 3.07, 10.67], "O51": [2.79, 3.84, 7.23], "O52": [8.65, 4.86, 3.29], "O54": [1.98, 4.09, 0.62], "O59": [3.02, 8.54, 7.57], "O61": [4.61, 8.21, 5.51], "O62": [6.43, 4.9, 4.7], "O63": [11.96, 5.64, 1.05], "O70": [4.25, 1.11, -0.07], "Si72": [2.4, 0.53, 6.64], "Si74": [8.03, 4.89, 4.76], "Si78": [1.6, 5.27, 1.67], "Si79": [2.54, -0.22, 11.08], "Si80": [4.98, 5.58, 8.9], "Si82": [0.88, 2.95, 0.19], "Si86": [3.42, 9.87, 8.33], "Si97": [3.79, 7.44, 6.68], "Si99": [9.64, 3.8, 2.6], "Si100": [0.86, 0.55, 1.99], "Si101": [4.34, 1.88, 10.23], "Si105": [10.55, 4.45, 11.33], "Si108": [1.45, 1.3, 9.75]}}, {"charge": "0", "unpaired_electrons": 0, "carriers": "on or beside the defect", "lowest_of_the_charges_tried_at_fermi_levels": "above 3.99 eV and below 5.68 eV", "formation_energy_in_r2scan_ev": 8.88, "bonds_of_the_added_Si": "O at 2.08, Si at 2.22, Si at 2.28 Å", "other_minima": [{"uncorrected_energy_over_this_in_hse06_ev": 0.14, "unpaired_electrons": 0}, {"uncorrected_energy_over_this_in_hse06_ev": 0.6, "unpaired_electrons": 2}], "unpaired_electrons_tried_in_either_method": [0, 2], "starts": {"HSE06": 3, "r²SCAN": 21}, "largest_force_ev_per_angstrom": 0.031, "relaxed_positions_of_atoms_that_moved_over_0.15_angstrom": {"O2": [6.49, -0.25, 7.27], "O3": [9.74, 4.47, 1.11], "O4": [4.79, 6.64, 7.64], "O8": [2.91, 2.52, 9.53], "O12": [3.53, 5.08, 9.34], "O13": [11.11, 0.17, 5.41], "O14": [4.94, 10.06, 8.62], "O15": [8.32, 9.6, -0.36], "O18": [1.67, 4.76, 3.18], "O19": [1.63, 10.65, 5.25], "O20": [11.48, 9.67, 3.23], "O23": [3.31, 1.57, 5.89], "O25": [3.04, -0.22, 7.89], "O26": [7.15, 11.15, 9.34], "O27": [11.62, 10.88, 0.9], "O32": [2.58, 6.66, 1.68], "O35": [1.02, 0.58, 3.7], "O36": [10.37, 8.56, 1.03], "O38": [0.69, 2.11, 1.69], "O39": [10.56, 5.31, 10.0], "O41": [8.28, 3.46, 5.49], "O44": [2.3, 11.45, 0.98], "O47": [2.68, 9.88, 9.86], "O48": [11.2, 3.03, 10.85], "O51": [2.79, 3.78, 7.23], "O52": [8.59, 4.79, 3.27], "O54": [2.09, 4.17, 0.68], "O56": [3.45, 8.73, 3.08], "O62": [6.4, 4.99, 4.7], "O63": [12.01, 5.71, 1.05], "O64": [10.73, 0.56, 8.02], "O68": [1.33, 7.53, 3.92], "O69": [1.06, 1.41, 7.05], "O70": [4.31, 1.14, -0.05], "Si72": [2.33, 0.48, 6.61], "Si74": [7.98, 4.85, 4.75], "Si78": [1.65, 5.35, 1.69], "Si79": [2.53, -0.11, 11.16], "Si81": [11.34, 1.17, 6.66], "Si82": [1.07, 2.92, 0.31], "Si83": [2.14, 7.94, 2.59], "Si88": [11.58, 9.42, 1.62], "Si100": [0.98, 0.6, 2.1], "Si104": [8.75, 8.63, 0.85], "Si105": [10.63, 4.43, 11.37], "Si108": [1.3, 1.23, 9.78]}}, {"charge": "−1", "unpaired_electrons": 1, "carriers": "on or beside the defect", "lowest_of_the_charges_tried_at_fermi_levels": "above 5.68 eV and below 7.24 eV", "formation_energy_in_r2scan_ev": 13.55, "correction_included_in_hse06_ev": 0.34, "bonds_of_the_added_Si": "Si at 2.21, Si at 2.22 Å", "atoms_with_most_spin": [{"atom": "Si108", "spin": 0.61}], "unpaired_electrons_tried_in_either_method": [1], "starts": {"HSE06": 1, "r²SCAN": 14}, "largest_force_ev_per_angstrom": 0.033, "relaxed_positions_of_atoms_that_moved_over_0.15_angstrom": {"O2": [6.5, -0.15, 7.26], "O3": [9.78, 4.37, 1.06], "O6": [11.32, 9.53, 7.79], "O11": [8.46, 1.05, 6.18], "O13": [11.19, 0.27, 5.42], "O14": [5.02, 10.04, 8.56], "O15": [8.27, 9.59, -0.32], "O19": [1.66, 10.75, 5.44], "O25": [3.01, -0.18, 8.11], "O26": [7.16, 11.17, 9.34], "O27": [11.74, 10.91, 1.0], "O35": [1.16, 0.6, 3.78], "O36": [10.36, 8.66, 1.11], "O38": [0.82, 2.16, 1.8], "O39": [10.56, 5.29, 10.01], "O41": [8.25, 3.47, 5.45], "O44": [2.52, 11.44, 1.19], "O47": [2.93, 9.78, 10.04], "O48": [11.25, 2.96, 10.78], "O54": [2.12, 4.05, 0.58], "O62": [6.43, 5.02, 4.63], "O63": [12.05, 5.6, 1.03], "O64": [10.53, 0.65, 7.97], "O65": [10.5, 2.62, 6.47], "O70": [4.2, 1.23, -0.09], "Si72": [2.3, 0.55, 6.87], "Si79": [2.54, -0.21, 11.28], "Si81": [11.32, 1.25, 6.71], "Si86": [3.42, 9.9, 8.51], "Si94": [6.01, -0.05, 8.79], "Si100": [1.14, 0.62, 2.17], "Si105": [10.68, 4.34, 11.33], "Si108": [0.76, 0.49, 10.16]}}, {"charge": "−2", "unpaired_electrons": 0, "lowest_of_the_charges_tried_at_fermi_levels": "above 7.24 eV", "formation_energy_in_r2scan_ev": 19.92, "correction_included_in_hse06_ev": 1.43, "bonds_of_the_added_Si": "Si at 2.18, Si at 2.21, Si at 2.54, Si at 2.59 Å", "unpaired_electrons_tried_in_either_method": [0], "starts": {"HSE06": 1, "r²SCAN": 7}, "largest_force_ev_per_angstrom": 0.023, "relaxed_positions_of_atoms_that_moved_over_0.15_angstrom": {"O2": [6.68, -0.17, 7.38], "O3": [9.77, 4.38, 1.03], "O6": [11.46, 9.56, 7.77], "O11": [8.49, 1.1, 6.17], "O13": [11.23, 0.37, 5.36], "O14": [4.94, 9.99, 8.4], "O25": [2.91, -0.18, 8.06], "O26": [6.99, 10.99, 9.54], "O35": [1.0, 0.56, 3.52], "O38": [0.83, 2.27, 1.84], "O39": [10.56, 5.34, 9.99], "O41": [8.23, 3.51, 5.42], "O44": [2.43, 11.34, 1.13], "O45": [9.56, 10.61, 9.61], "O47": [2.88, 9.71, 9.95], "O48": [11.21, 3.0, 10.7], "O54": [2.08, 4.06, 0.49], "O57": [9.11, 10.32, 7.17], "O62": [6.44, 5.05, 4.56], "O63": [12.04, 5.6, 1.01], "O64": [10.6, 0.85, 7.95], "O65": [10.53, 2.72, 6.35], "Si77": [0.41, 11.09, 4.26], "Si79": [2.42, -0.34, 11.23], "Si81": [11.36, 1.35, 6.64], "Si91": [10.42, 10.78, 8.23], "Si100": [0.93, 0.59, 1.81], "Si103": [8.05, 10.99, 6.2], "Si105": [10.67, 4.37, 11.29], "Si108": [0.47, 0.31, 10.48]}}], "notes_on_the_results": {"warnings": ["HSE06 often shares a hole between two O in silica, as at five of our six sites of Al there, where spin resonance finds it on one."]}}